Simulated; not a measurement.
{"formula": "LaYSc6", "space_group": "P-6m2", "property": "Bader charges", "method": {"name": "r²SCAN, with Bader's analysis of the density", "program": "our DFT code", "known_error": "In our tests on over 100 crystals, our DFT code's and VASP's mean charges of an element differed by 0.01 e in the median, and by about 0.3 e at most, in perchlorates, where our DFT code's match a calculation with all the electrons."}, "notes": ["A Bader charge is not an oxidation state: in a salt it's usually smaller, and in an alloy it also counts how the atoms share the space.", "Our own script averages the atoms' charges, and gives any maximum of the density on a bond between two like atoms of a non-metal or metalloid to those atoms.", "Electrons between the atoms, as in an electride, count as an atom's unless the density has a maximum there.", "The remaining notes are on the crystal's structure and ground state.", "r²SCAN can give a metal moments that are too large, or that the real one lacks, and can choose the wrong order."], "caution": "Some of these results are doubtful; see the notes after them.", "values": {"mean_charges_e": {"La": 0.03, "Y": null, "Sc": null}, "mean_basin_volumes_Å3": {"La": 33.1, "Y": 24.9, "Sc": 25.9}, "electrons_outside_the_atoms_per_formula_unit": null}, "structure": {"cell": {"a": 6.839, "c": 5.438}, "sites": [["La", "1a", 0, 0, 0], ["Y", "1d", "1/3", "2/3", 0.5], ["Sc", "3j", 0.5047, 0.4953, 0], ["Sc", "3k", 0.8281, 0.1719, 0.5]], "relaxed_in": "r²SCAN", "starting_structure": "a calculated one from the Alexandria database"}, "ground_state": {"method": "r²SCAN", "program": "our DFT code", "energy_above_hull_meV_per_atom": 53, "magnetic_order": "ferromagnetic"}, "notes_on_the_results": {"notes": ["The density has maxima away from the nuclei, whose 0.76 electrons per formula unit belong to no atom.", "Some are so faint that a small change of the density could remove them. Y has +0.66 e with them and about +0.55 without and Sc has +0.01 e with them and about −0.10 without, so these charges are not settled.", "The basins leave out 3% of the cell, where the density is under 0.001 electrons per bohr³ or belongs to no atom."]}, "run_times": {"this_property": ["Our DFT code, r²SCAN single point with Bader charges (8 atoms, 576 k-points, spin-polarised): 2.2 min on 4 vCPUs (Intel Xeon)."]}}